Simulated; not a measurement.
{"material": "amorphous SiO₂/largely crystalline HfO₂ with an oxide layer of 75% C and 25% La", "family": "dipole layers between amorphous silica and largely crystalline hafnia", "design": {"dopant": "La", "codopant": "C", "share": 75}, "added_cations_1e14_per_cm2": {"C": 5.44, "La": 1.81}, "method": "Learned potentials made this structure. NEP89 quenched the two films, and PET-MAD relaxed them, and then, with every mass set to 25 u, melted the middle of the stack at 5000 K, held it at 3200 K for 4.5 ps, cooled it to 1400 K in 9 ps and then to 100 K, and relaxed it. r²SCAN at 500 eV (PAW, Γ point, dipole correction) then relaxed it for up to 12 steps, towards 0.12 eV/Å. Atoms tagged 0 stayed where the potentials put them, and those tagged 2 moved as one body. The undoped stacks' and crystalline oxides' values were calculated beforehand in the DFT code, with the same PAW files. A threshold shift is the vacuum step of a blank, which is the same stack with a layer of HfO₂, less this stack's. In trials with C alone, no chain of bonds joined the silica to the hafnia in 12 of 16 cells. The shift of such a cell is that of two separate faces with the oxide between them, and not of a bonded gate stack. About half of the carbon was free CO₂.", "check_against_measurements": "This method missed its check: for six elements, differences between mean shifts were 0.32 V off, where 0.25 was allowed and predicting no change gives 0.44. That supports a large change's direction, and not its size. The other quantities are unchecked.", "limits": "There is no silicon channel, gate metal or fixed charge, and the layer was put at the interface by hand. The potentials have no explicit long-range electrostatics. PET-MAD's energies favour large dipoles more than r²SCAN's do, so it probably exaggerates differences between layers. The slab's free faces can set its gap. The melt's height is fixed by an assumed volume for each oxide, which the added thickness mostly repeats.", "note": "This is one small glass. Its step scatters from glass to glass by 0.6 to 1.2 V, depending on the layer, so only the mean of many is a prediction. A state's shares are as the DFT code divides it among the atoms, and another division would give other shares.", "zero_of_the_shifts": "The blank only adds HfO₂ to HfO₂, which should shift nothing, yet its vacuum step lies 0.26 ± 0.05 V from that of the stack with no layer, for an unknown cause. So the zero of these shifts is unsure by about that much, and those from the blank were mostly more negative than the measured ones.", "r2SCAN": {"vacuum_step_hafnia_less_silica_eV": -1.079, "slab_gap_eV": 4.0, "highest_filled_state_shares": {"O": 0.94, "Si": 0.0, "Hf": 0.0, "C": 0.02, "La": 0.04}, "lowest_empty_state_shares": {"O": 0.39, "Si": 0.0, "Hf": 0.61, "C": 0.0, "La": 0.0}, "threshold_shift_V": 0.305, "largest_force_left_eV_per_angstrom": 0.21, "dopants": {"C": {"effective_coordination_number": 2.45, "oxygen_bond_angstrom": 1.222, "share_of_its_oxygens_on_Si": 0.13, "share_of_its_oxygens_on_Hf": 0.2}, "La": {"effective_coordination_number": 5.73, "oxygen_bond_angstrom": 2.432, "share_of_its_oxygens_on_Si": 0.09, "share_of_its_oxygens_on_Hf": 0.45}}, "Si_O_Si_bridges": 45, "oxygens_on_one_Si": 6, "O_O_bonds": 0}, "structure_from_the_learned_potentials": {"cell_angstrom": [10.5, 10.5, 30.0], "elements": "O O O O O O Si O O O O Si O Si O O O O O O Si Si O O O Si O O Si Si O O Si O O O Si Si O O O Si O Si O Si O O O O O Si Si Si O O Si Si O Si O Si O Si O O O Si O O O Si O O O Hf O O O Hf Hf Hf O O O Hf Hf O O O O O O O O O O O Hf O O Hf O Hf O Hf O O Hf Hf O O Hf O O Hf Hf Hf O O O O O Hf Hf Hf O O O O O O Hf O O O Hf Hf O O Hf Hf O O C O O La O O O C O O O O C O C O O O O La C O C", "tags": "10001101011011010100010001101011110100110100101110011000110110110010001012112222121121221212222111111221211221212112211222212111121221121112221211111111111111111111111", "positions_angstrom": [[0.252, 5.037, 12.865], [0.661, 9.747, 8.11], [6.392, 0.08, 5.846], [7.056, 6.276, 7.735], [9.256, 1.305, 11.753], [6.558, 4.604, 9.662], [3.548, 4.322, 8.357], [2.055, 10.016, 14.934], [1.014, 5.761, 5.487], [2.251, 8.706, 10.115], [7.259, 9.83, 17.442], [2.032, 4.522, 5.786], [7.699, 7.64, 16.971], [6.459, 9.562, 9.922], [0.21, 8.219, 5.992], [8.641, 2.152, 9.405], [8.786, 9.761, 6.835], [3.738, 5.362, 9.573], [6.623, 9.384, 8.26], [3.448, 2.837, 9.004], [7.683, 5.137, 8.666], [3.556, 8.665, 11.12], [4.848, 4.446, 7.388], [6.923, 8.059, 5.91], [3.56, 4.6, 5.134], [10.289, 6.268, 9.491], [5.272, 4.909, 11.816], [0.083, 6.417, 7.899], [1.654, 10.021, 9.357], [8.781, 2.547, 7.86], [7.378, 8.424, 10.654], [2.707, 4.731, 11.93], [1.771, 10.001, 13.353], [3.034, 9.472, 12.469], [0.452, 0.403, 5.732], [0.792, 2.985, 11.272], [10.4, 6.648, 6.289], [6.131, 1.59, 6.413], [0.916, 5.405, 10.233], [10.28, 7.755, 14.566], [1.228, 3.154, 5.337], [1.111, 4.545, 11.622], [7.602, 1.926, 6.972], [0.953, 1.858, 6.298], [9.839, 7.532, 10.449], [5.069, 4.354, 5.781], [8.883, 5.515, 9.64], [4.923, 9.297, 10.458], [7.357, 3.135, 11.563], [2.431, 1.623, 6.908], [10.278, 2.245, 7.352], [0.379, 1.458, 11.554], [7.983, 1.782, 10.837], [3.51, 1.493, 8.1], [5.62, 2.829, 5.461], [5.017, 1.381, 7.566], [8.44, 7.411, 11.327], [6.783, 4.664, 11.286], [8.871, 6.285, 5.802], [3.901, 5.529, 11.184], [0.84, 0.508, 10.33], [7.275, 6.494, 6.144], [7.665, 6.009, 11.714], [2.076, 0.286, 16.407], [2.263, 4.556, 7.398], [8.531, 4.134, 7.728], [6.951, 0.538, 10.5], [10.399, 9.663, 6.665], [6.222, 5.468, 5.389], [3.064, 0.186, 8.909], [2.532, 4.417, 14.882], [7.186, 9.444, 6.724], [9.362, 6.242, 19.217], [4.001, 10.208, 24.853], [2.184, 6.608, 19.288], [9.103, 7.7, 20.669], [9.238, 2.561, 22.852], [7.498, 7.768, 24.808], [7.504, 10.21, 24.856], [5.749, 3.809, 24.436], [5.827, 2.842, 20.613], [7.5, 1.15, 23.331], [3.984, 4.086, 21.117], [7.454, 1.402, 21.2], [3.999, 2.515, 24.803], [1.334, 3.116, 17.615], [4.004, 6.395, 23.33], [9.251, 0.031, 23.042], [7.9, 5.042, 14.388], [3.998, 4.958, 24.861], [1.774, 1.878, 16.131], [2.244, 2.555, 22.85], [0.504, 4.954, 24.866], [9.246, 7.809, 22.85], [5.753, 0.032, 23.038], [7.711, 3.729, 20.269], [0.524, 3.96, 20.979], [0.778, 4.953, 17.178], [2.316, 2.828, 20.796], [7.453, 6.561, 21.198], [0.638, 1.357, 21.165], [5.753, 9.06, 24.428], [5.746, 2.558, 22.848], [4.01, 5.431, 19.577], [7.499, 4.959, 24.865], [9.322, 2.581, 20.625], [5.85, 1.42, 19.13], [0.494, 2.512, 24.806], [9.248, 3.809, 24.44], [5.893, 7.857, 20.765], [5.752, 5.279, 23.046], [3.988, 1.464, 21.037], [7.501, 6.398, 23.336], [9.23, 0.836, 19.413], [5.395, 9.472, 19.681], [2.254, 9.057, 24.428], [0.504, 6.392, 23.333], [7.343, 10.496, 19.59], [2.179, 1.625, 19.056], [2.26, 7.804, 22.844], [7.493, 2.516, 24.808], [4.008, 7.765, 24.801], [9.252, 5.282, 23.053], [2.05, 7.939, 20.758], [4.0, 1.146, 23.328], [0.671, 0.136, 19.392], [0.223, 8.969, 20.397], [3.97, 6.928, 21.176], [8.325, 8.644, 18.884], [0.509, 7.763, 24.8], [6.897, 0.463, 14.338], [2.252, 5.277, 23.043], [9.252, 9.061, 24.433], [7.56, 9.129, 21.09], [0.453, 6.621, 21.218], [0.502, 10.204, 24.859], [0.559, 5.298, 19.425], [4.044, 0.379, 19.103], [2.424, 4.088, 19.056], [2.249, 0.029, 23.04], [0.5, 1.144, 23.333], [2.25, 3.808, 24.436], [2.603, 9.646, 19.899], [5.753, 7.807, 22.844], [7.992, 0.25, 14.647], [10.247, 3.187, 18.785], [3.502, 0.119, 17.191], [7.317, 5.269, 18.363], [0.904, 10.282, 17.436], [0.457, 9.016, 12.87], [3.844, 7.123, 11.504], [7.518, 4.781, 15.57], [3.959, 2.84, 13.963], [4.04, 7.585, 15.802], [1.202, 0.937, 12.866], [8.952, 8.023, 12.81], [10.082, 8.247, 13.453], [5.388, 4.067, 19.038], [7.751, 8.664, 17.652], [6.373, 4.943, 16.056], [5.564, 6.7, 19.169], [9.098, 0.038, 14.931], [8.499, 4.394, 16.415], [10.2, 5.396, 15.018], [3.972, 6.673, 16.49], [3.854, 5.744, 17.189], [3.246, 3.624, 14.404]]}, "structure_after_r2SCAN": {"cell_angstrom": [10.5, 10.5, 30.0], "elements": "O O O O O O Si O O O O Si O Si O O O O O O Si Si O O O Si O O Si Si O O Si O O O Si Si O O O Si O Si O Si O O O O O Si Si Si O O Si Si O Si O Si O Si O O O Si O O O Si O O O Hf O O O Hf Hf Hf O O O Hf Hf O O O O O O O O O O O Hf O O Hf O Hf O Hf O O Hf Hf O O Hf O O Hf Hf Hf O O O O O Hf Hf Hf O O O O O O Hf O O O Hf Hf O O Hf Hf O O C O O La O O O C O O O O C O C O O O O La C O C", "tags": "10001101011011010100010001101011110100110100101110011000110110110010001012112222121121221212222111111221211221212112211222212111121221121112221211111111111111111111111", "positions_angstrom": [[0.145, 4.889, 12.792], [0.661, 9.747, 8.11], [6.392, 0.08, 5.846], [7.056, 6.276, 7.735], [9.282, 1.19, 11.728], [6.624, 4.5, 9.662], [3.548, 4.322, 8.357], [2.04, 9.274, 14.63], [1.014, 5.761, 5.487], [2.361, 8.531, 9.887], [7.152, 8.843, 16.95], [2.032, 4.522, 5.786], [8.025, 6.803, 16.427], [6.545, 9.41, 9.907], [0.21, 8.219, 5.992], [8.645, 2.097, 9.391], [8.786, 9.761, 6.835], [3.723, 5.357, 9.564], [6.623, 9.384, 8.26], [3.448, 2.837, 9.004], [7.683, 5.137, 8.666], [3.614, 8.512, 10.968], [4.848, 4.446, 7.388], [6.923, 8.059, 5.91], [3.56, 4.6, 5.134], [10.363, 6.213, 9.478], [5.229, 4.731, 11.772], [0.083, 6.417, 7.899], [1.704, 9.918, 9.326], [8.781, 2.547, 7.86], [7.492, 8.218, 10.499], [2.645, 4.669, 11.885], [1.727, 9.679, 13.123], [3.018, 9.394, 12.201], [0.452, 0.403, 5.732], [0.882, 2.779, 11.334], [10.4, 6.648, 6.289], [6.131, 1.59, 6.413], [0.79, 5.09, 10.13], [10.353, 7.568, 14.4], [1.228, 3.154, 5.337], [1.065, 4.375, 11.603], [7.602, 1.926, 6.972], [0.953, 1.858, 6.298], [10.055, 7.423, 10.521], [5.069, 4.354, 5.781], [8.787, 5.795, 9.608], [5.01, 9.121, 10.387], [7.312, 2.951, 11.532], [2.431, 1.623, 6.908], [10.278, 2.245, 7.352], [0.408, 1.268, 11.587], [8.005, 1.646, 10.815], [3.51, 1.493, 8.1], [5.62, 2.829, 5.461], [5.017, 1.381, 7.566], [8.513, 7.145, 11.172], [6.766, 4.494, 11.313], [8.871, 6.285, 5.802], [3.883, 5.426, 11.186], [0.886, 0.297, 10.389], [7.275, 6.494, 6.144], [7.664, 5.818, 11.716], [1.918, -0.55, 16.102], [2.263, 4.556, 7.398], [8.531, 4.134, 7.728], [7.032, 0.363, 10.508], [10.399, 9.663, 6.665], [6.222, 5.468, 5.389], [3.064, 0.186, 8.909], [2.556, 3.358, 14.556], [7.186, 9.444, 6.724], [9.091, 5.38, 18.758], [3.763, 9.329, 24.369], [1.956, 5.762, 18.805], [8.908, 6.84, 20.177], [9.0, 1.683, 22.368], [7.26, 6.889, 24.324], [7.265, 9.332, 24.372], [5.511, 2.93, 23.952], [5.583, 1.943, 20.157], [7.262, 0.272, 22.846], [3.711, 3.227, 20.625], [7.232, 0.489, 20.713], [3.761, 1.636, 24.319], [1.008, 2.362, 17.107], [3.766, 5.516, 22.846], [9.013, -0.848, 22.558], [7.528, 4.465, 13.964], [3.76, 4.08, 24.377], [1.552, 1.01, 15.812], [2.006, 1.676, 22.366], [0.266, 4.076, 24.381], [9.008, 6.93, 22.366], [5.515, -0.847, 22.554], [7.443, 2.854, 19.866], [0.291, 3.095, 20.514], [0.497, 4.223, 16.675], [2.048, 1.973, 20.314], [7.234, 5.704, 20.718], [0.369, 0.497, 20.706], [5.515, 8.182, 23.944], [5.508, 1.68, 22.363], [3.766, 4.549, 19.075], [7.261, 4.081, 24.381], [9.1, 1.738, 20.153], [5.655, 0.539, 18.659], [0.256, 1.634, 24.322], [9.01, 2.931, 23.956], [5.658, 6.954, 20.266], [5.514, 4.401, 22.562], [3.758, 0.604, 20.571], [7.262, 5.52, 22.851], [9.021, 0.064, 18.89], [5.198, 8.586, 19.189], [2.016, 8.178, 23.944], [0.266, 5.514, 22.849], [7.166, 9.633, 19.048], [1.858, 0.777, 18.612], [2.022, 6.925, 22.359], [7.255, 1.638, 24.324], [3.77, 6.887, 24.317], [9.014, 4.404, 22.569], [1.837, 7.069, 20.295], [3.762, 0.267, 22.844], [0.422, -0.76, 18.959], [0.037, 8.134, 20.095], [3.75, 6.04, 20.681], [8.559, 7.932, 18.317], [0.271, 6.884, 24.316], [6.938, 0.317, 13.849], [2.014, 4.398, 22.559], [9.013, 8.183, 23.949], [7.351, 8.217, 20.468], [0.231, 5.738, 20.728], [0.264, 9.325, 24.375], [0.312, 4.477, 18.964], [3.84, -0.502, 18.722], [2.139, 3.244, 18.557], [2.011, -0.85, 22.555], [0.262, 0.266, 22.849], [2.012, 2.93, 23.952], [2.387, 8.779, 19.477], [5.515, 6.929, 22.359], [7.985, 0.108, 14.304], [9.917, 2.487, 18.307], [3.356, -0.708, 16.834], [7.1, 4.27, 17.943], [0.754, 9.316, 17.047], [0.409, 8.766, 12.602], [3.873, 7.014, 11.499], [7.187, 4.018, 15.104], [4.003, 1.867, 13.519], [3.948, 6.356, 15.002], [1.156, 0.683, 12.911], [8.93, 7.726, 12.726], [10.092, 8.005, 13.278], [5.133, 3.149, 18.575], [7.905, 7.821, 17.142], [6.041, 4.037, 15.626], [5.371, 5.786, 18.671], [9.041, -0.094, 14.752], [8.207, 3.612, 15.883], [9.716, 5.264, 14.847], [3.806, 5.59, 15.849], [3.61, 4.822, 16.712], [3.282, 2.61, 14.031]]}, "run_times": ["melt and quench of 2 cells with the learned potential PET-MAD, 64 runs (167 atoms): 2,798 to 6,594 s each on 4 vCPUs (AMD EPYC, Intel Xeon).", "r²SCAN relaxation, 121 runs (167 atoms): 194 to 1,022 s each on 16 vCPUs (AMD EPYC, Intel Xeon).", "HSE06 single point, 4 runs (167 atoms): 457 to 934 s each on 16 vCPUs (AMD EPYC, Intel Xeon)."]}